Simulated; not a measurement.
{"formula": "InGa3O6", "space_group": "P-1", "property": "Seebeck coefficient against doping and temperature", "of": {"carriers": "electrons"}, "method": {"name": "Boltzmann equation at a constant relaxation time, on HSE06's bands with spin–orbit coupling, as our own script fitted them to its levels and r²SCAN's", "program": "The DFT code and BoltzTraP2 26.3.1"}, "notes": ["BoltzTraP2 interpolated the bands from 452 k-points that symmetry leaves distinct, and misses further points near the edges by about 2 meV.", "Each mass is that of one parabolic band with as many electrons and the same conductivity or Seebeck coefficient.", "The values without an axis are for grains of all orientations side by side. In so low a symmetry the axes are the conductivity's principal ones, which are found anew at each doping and temperature.", "While one sign of carrier conducts, the coefficient depends on how the relaxation time changes with energy, and not on its length. The second set of values has scattering in proportion to the density of states, which in doped crystals missed measurements by more, nearly always falling short, and sometimes had the wrong sign.", "The highest power factor is sought among the dopings of 10¹⁷ to 10²¹ per cm³ that give the coefficient the carriers' own sign, and leave the Fermi level within 0.5 eV of the gap.", "Doping only moves the Fermi level in the static crystal's bands, which is crude at 10²¹ per cm³. Phonon drag and polarons are left out, and whether the crystal can be so doped or so heated isn't calculated.", "The remaining notes are on the crystal's structure and ground state.", "The gap in r²SCAN is typically 20 to 30% too narrow, by our tests."], "caution": "Some of these results are doubtful; see the notes after them.", "values": {"net_doping_per_cm3": [1e+18, 1e+19, 1e+20, 1e+21], "seebeck_coefficient_microvolt_per_K": {"300 K": [-321, -141, -38, null], "600 K": [-411, -220, -74, null], "900 K": [-465, -271, -106, null]}, "seebeck_coefficient_with_scattering_by_density_of_states_microvolt_per_K": {"300 K": [-273, -104, -22, null], "600 K": [-362, -175, -45, null], "900 K": [-414, -222, -68, null]}, "seebeck_coefficient_by_axis_microvolt_per_K": {"best conducting": {"300 K": [-321, -142, -38, null], "600 K": [-411, -220, -74, null], "900 K": [-465, -271, -106, null]}, "second": {"300 K": [-321, -141, -38, null], "600 K": [-411, -220, -74, null], "900 K": [-464, -270, -105, null]}, "third": {"300 K": [-321, -141, -38, null], "600 K": [-411, -220, -73, null], "900 K": [-464, -270, -105, null]}}, "conductivity_over_relaxation_time_1e18_per_ohm_m_s": {"300 K": [0.11, 1.0, 9.5, null], "600 K": [0.1, 1.0, 9.4, null], "900 K": [0.1, 0.99, 9.3, null]}, "conductivity_over_relaxation_time_by_axis_1e18_per_ohm_m_s": {"best conducting": {"300 K": [0.11, 1.1, 9.7, null], "600 K": [0.1, 1.0, 9.6, null], "900 K": [0.1, 1.0, 9.5, null]}, "second": {"300 K": [0.11, 1.1, 9.6, null], "600 K": [0.1, 1.0, 9.4, null], "900 K": [0.1, 0.99, 9.3, null]}, "third": {"300 K": [0.1, 1.0, 9.3, null], "600 K": [0.1, 0.99, 9.2, null], "900 K": [0.097, 0.97, 9.0, null]}}, "fermi_level_above_the_conduction_band_bottom_eV": {"300 K": [-0.03, 0.05, 0.28, null], "600 K": [-0.12, 0.02, 0.27, null], "900 K": [-0.22, -0.03, 0.26, null]}, "conductivity_mass_in_electron_masses": {"300 K": [0.27, 0.27, 0.3, null], "600 K": [0.27, 0.28, 0.3, null], "900 K": [0.28, 0.29, 0.3, null]}, "seebeck_mass_in_electron_masses": {"300 K": [0.26, 0.26, 0.27, null], "600 K": [0.26, 0.26, 0.27, null], "900 K": [0.27, 0.27, 0.28, null]}, "highest_power_factor_over_relaxation_time_1e10_W_per_m_K2_s": {"300 K": 2.1, "600 K": 5.9, "900 K": 11}, "doping_at_that_power_factor_per_cm3": {"300 K": 1e+19, "600 K": 3e+19, "900 K": 6e+19}, "seebeck_coefficient_at_that_power_factor_microvolt_per_K": {"300 K": -129, "600 K": -132, "900 K": -136}, "gap_of_these_bands_eV": 3.76}, "structure": {"cell": {"a": 6.289, "b": 6.498, "c": 6.677, "alpha": 72, "beta": 61.95, "gamma": 75.79}, "sites": [["In", "2i", 0.0768, 0.3118, 0.195], ["Ga", "2i", 0.1081, 0.1729, 0.7089], ["Ga", "2i", 0.4052, 0.8117, 0.2941], ["Ga", "2i", 0.4222, 0.6883, 0.8169], ["O", "2i", 0.0628, 0.6664, 0.0614], ["O", "2i", 0.1295, 0.9665, 0.2635], ["O", "2i", 0.2392, 0.3233, 0.4042], ["O", "2i", 0.3013, 0.6778, 0.6035], ["O", "2i", 0.3683, 0.0101, 0.7688], ["O", "2i", 0.4555, 0.3527, 0.9321]], "relaxed_in": "r²SCAN", "starting_structure": "an ordered model of a disordered alloy, made by putting other elements into a structure from the Materials Project or the Crystallography Open Database and relaxing it with the learned potential PET-OMat"}, "ground_state": {"method": "r²SCAN", "program": "dft", "energy_above_hull_meV_per_atom": 12, "magnetic_order": "none"}, "notes_on_the_results": {"notes": ["The bands are r²SCAN's, corrected by a fit to HSE06's own levels at 56 k-points. Near the edges the fit misses a point that is left out of it by about 14 meV, on average.", "The bands have a gap of 3.76 eV, against a gap of 2.64 eV in r²SCAN with spin–orbit coupling.", "Within 0.3 eV of their bottom, the conduction bands have minima at Γ (one valley). Near the valence band's top the fit misses one of HSE06's own levels by 51 meV.", "A null Seebeck coefficient at one doping is where the Fermi level would lie over 0.5 eV beyond the gap, which wasn't calculated."], "on_the_method": {"known_error": "In our only tests with gaps over 1 eV in r²SCAN, on three oxides and TiCoSb, whose gaps reach 2.2 eV, it fell short of all 14 measured coefficients, typically by a third."}}, "run_times": {"this_property": ["r²SCAN+SOC single point with band energies, 9 runs (20 atoms, 48 k-points): from 18 s (bands at 10 k-points) to 40 s (bands at 76 k-points) on 16 vCPUs (AMD EPYC), summing to 4.6 min.", "Gaussian-process model of a hybrid's correction to the bands, 4 runs: 4 to 5 s each on 4 vCPUs (AMD EPYC), summing to 18 s.", "HSE06+SOC single point with band energies, 6 runs (20 atoms, 3×3×3 k-mesh, light settings): from 67 s (bands at 6 k-points) to 92 s (bands at 9 k-points) on 32 vCPUs (AMD EPYC), summing to 8.0 min.", "BoltzTraP2, band interpolation and Boltzmann transport (20 atoms, 13 bands, 452 irreducible k-points): 11 s on 4 vCPUs (AMD EPYC).", "BoltzTraP2, band interpolation and search for valleys (20 atoms, 13 bands, 452 irreducible k-points): 7 s on 4 vCPUs (AMD EPYC).", "Together these used 5.5 vCPU-hours."]}}